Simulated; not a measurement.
{"formula": "Ag6AuIn2", "space_group": "C2/m", "property": "electric field gradients and quadrupole couplings", "method": {"name": "r²SCAN", "program": "dft", "known_error": "These runs use's own PAW data, which differ from the ground state's."}, "notes": ["The gradients are for atoms at rest. Vzz is the tensor's principal value of largest size. A coupling is the size of eQVzz/h, for the isotope's tabulated quadrupole moment Q (Stone, IAEA, INDC(NDS)-0833, 2021). A site's number counts its element's sites in the structure's order.", "Spin–orbit coupling is left out, which can move the gradients at and beside Au and In. In our tests it moved some heavy elements' by next to nothing, and Bi's in Bi₂Se₃ by over half."], "caution": "Some of these results are doubtful; see the notes after them.", "values": {"sites": {"Ag1": {"Vzz_1e21_V_per_m2": 2.03, "asymmetry": 0.76}, "Ag2": {"Vzz_1e21_V_per_m2": 1.2, "asymmetry": 0.4}, "Ag3": {"Vzz_1e21_V_per_m2": 1.77, "asymmetry": 0.49}, "Au": {"Vzz_1e21_V_per_m2": -7.99, "asymmetry": 0.19, "Vzz_axis": "at 84° to its shortest bond (to In)", "isotope": "197Au", "quadrupole_coupling_size_MHz": 106, "highest_NQR_line_MHz": 53.2}, "In": {"Vzz_1e21_V_per_m2": 0.78, "asymmetry": 0.22, "isotope": "115In", "quadrupole_coupling_size_MHz": 14.5, "highest_NQR_line_MHz": 2.41}}}, "structure": {"cell": {"a": 9.51, "b": 4.166, "c": 8.878, "beta": 111}, "sites": [["Ag", "4i", 0.0073, 0, 0.6659], ["Ag", "4i", 0.3297, 0, 0.112], ["Ag", "4i", 0.3352, 0, 0.4492], ["Au", "2a", 0, 0, 0], ["In", "4i", 0.3385, 0, 0.778]], "relaxed_in": "r²SCAN", "starting_structure": "a calculated one from the Alexandria database"}, "ground_state": {"method": "r²SCAN", "program": "dft", "energy_above_hull_meV_per_atom": 26, "magnetic_order": "none"}, "notes_on_the_results": {"notes": ["By Löwdin's projections in the DFT code, Au's d orbitals hold 9.72 electrons, and dxy + dx²−y² − (dxz + dyz)/2 − dz² is −0.06, with z along the axis of Vzz. These counts move charge from anions to cations, so they compare only between sites with like neighbours, and to about 0.03 electron. A positive imbalance makes Vzz more positive, but uneven p orbitals, which aren't counted, often outweigh it.", "The gradient at Au is less sure than the known error says. Those of linear gold(I) were 11 to 38% too small, and those of square-planar gold(III) up to 1.9 mm/s off, most of all where the measured one is near zero.", "At Ag1, Ag2, Ag3 and In, a coarser mesh of k-points may change the gradient by up to a quarter, or by 0.04 × 10²¹ V/m² where it is small."]}, "run_times": {"this_property": ["r²SCAN single point with electric field gradients (9 atoms, 2,560 k-points): 57 s on 16 vCPUs (Intel Xeon).", "r²SCAN single point with electric field gradients on a coarser k-mesh as a check (9 atoms, 1,152 k-points): 3.1 min on 4 vCPUs (Intel Xeon).", "r²SCAN single point (9 atoms, 576 k-points): 17 s on 16 vCPUs (AMD EPYC).", "Together these used 32 vCPU-minutes."]}}